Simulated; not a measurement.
{"step": "CH3OH* → CH3* + OH*", "face": "HfSi(210)", "about": "Part of a network of reactions for the thermal atomic layer deposition of HfSi on itself. The slab was cut from the crystal at rev-vdW-DF2's lattice (a = 6.878, b = 3.778, c = 5.234 Å), and is 6.0 Å thick, with its lowest 42% of atoms held and Si outermost. In rev-vdW-DF2 it had the lowest surface energy of 39 endings of 9 low-index faces that aren't polar, each in its smallest cell, at chemical potentials midway between those of the film's equilibria with its two neighbouring solids. In rev-vdW-DF2's tests of this slab with Cl, CO and an adatom, a finer k-mesh than the energies' moved an energy of adsorption by up to 0.004 eV (0.2%), a wider cell (where the site was the same) by 0.009 eV (0.5%), and more held layers by 0.07 eV (4.1%), where the percentages are of those energies' mean size.", "method": "Plane-wave PAW DFT in our DFT code. rev-vdW-DF2 made the structures and vibrations, from starts that learned potentials proposed, and r²SCAN+rVV10, optB88-vdW and RPBE are single points on those structures. optB88-vdW is close kin to rev-vdW-DF2, so their agreement shows little, and RPBE has no dispersion, so it binds large fragments too weakly. A star marks what is adsorbed. Each fragment is alone in its cell on a clean face, where a film that grows is crowded and rough. Energies are electronic, with no zero-point energy unless they say so. The slab is Hf24Si24, with its lowest 20 atoms held, in a cell of 1.07 nm² by 22.5 Å, with a dipole correction. Its k-mesh is 2×2 shifted for structures and 3×3 for energies, which are extrapolated from a Gaussian smearing of 0.2 eV. Each energy had a search for lower electronic states. rev-vdW-DF2's also tested for a magnet, and the other methods have spin only where it found one. Wavenumbers are with the slab held still, so by the reduced mass the stretch of a bond to one of its atoms is too low, by up to about half where that atom is much the lighter. Reactants and products are each at their lowest found, and apart, from runs that aren't among those timed here. Free molecules and solids were relaxed in rev-vdW-DF2 too, in cells and meshes of their own, and each method has one cutoff for them and the slab. Atoms count as bonded within 1.22 times the sum of their covalent radii plus 0.1 Å, and hollows of different stacking aren't told apart.", "search": "The learned potential PET-MAD began 18 scans and 40 guesses with the bonds half made, and refined the lowest, which it also tried at 24 other places. Another learned potential climbed from 32 copies of the lowest tops. DFT tried 4 of the lowest paths, and a lower one may exist. Moves between sites and conformers are taken to be faster than the step. One calculator jumped between all these structures, which is the likely cause of any warning on its trajectory's energy.", "known_errors": ["Against 15 barriers of small molecules on Ru, Rh, Ir and NiAl, derived from measurements (three are those of functionals that match molecular beams, one of them RPBE), the mean absolute error was 0.41 eV (46% of the mean size) in rev-vdW-DF2, 0.50 (55%) in r²SCAN+rVV10, 0.35 (39%) in optB88-vdW and 0.16 (18%) in RPBE. On average rev-vdW-DF2 put the 7 from the gas 0.56 eV (77%) too low, the 5 splittings on the surface 0.29 eV (31%) too low and the 3 recombinations 0.28 eV (22%) too high. In rev-vdW-DF2, 29 differences between them of over 0.2 eV (0.87 on average) were 58% off, and 86% had the right sign. So rev-vdW-DF2 missed our pass mark (0.2 eV and 25%, with differences under 50% off and 85% right in sign). RPBE met it. Trends between faces are barely tested. No measured case had a halogen, a precursor or a large ligand, or was on Mo or a silicide.", "A random 162 steps were searched again on PET-MAD alone, about three times as hard and from another seed. In rev-vdW-DF2 its top was over 0.1 eV lower (about 14% of a typical barrier) in 24, and that much higher in 11. Only 10 of the lower ones were converged saddles that lead to the products, and those were at most 0.5 eV lower.", "As a test of the program alone, VASP made r²SCAN+rVV10 single points on the same structures for 1099 steps of smaller fragments without spin. Its barriers differed from our DFT code's by a mean 0.004 eV (0.6% of their mean size), and by at most 0.03."], "outcome": "The top is a saddle that was converged on DFT's forces, with a negative curvature along its mode. DFT relaxations from its two sides gave the structures before and after it. Those could stop at 0.05 eV/Å, so either may be a shelf and no true minimum.", "top_above_the_reactants_eV": {"rev-vdW-DF2": 1.32, "r²SCAN+rVV10": 1.34, "optB88-vdW": 1.23, "RPBE": 1.21, "range": "0.13 eV, 10% of their mean size (0.11 eV without RPBE)"}, "top_above_the_free_molecule_eV": {"rev-vdW-DF2": 0.16, "r²SCAN+rVV10": 0.06, "optB88-vdW": 0.03, "RPBE": 0.6, "range": "0.57 eV, 268% of their mean size (0.13 eV without RPBE)", "signs": "too near zero to tell"}, "reaction_energy_eV": {"rev-vdW-DF2": -0.79, "r²SCAN+rVV10": -0.82, "optB88-vdW": -0.8, "RPBE": -0.6, "range": "0.22 eV, 29% of their mean size (0.03 eV without RPBE)", "signs": "agree"}, "rates": {"about": "By transition-state theory, at kT/h over the highest in free energy of the top and the two sides, with no tunnelling, diffusion or count of equivalent paths. Where two fragments meet, a constant is per site, and is to be multiplied by both coverages. The adsorbate's atoms vibrate harmonically on a rigid slab, with imaginary modes and those under 50 cm⁻¹ raised to that, which understates the entropy of what is loosely bound.", "°C": [200, 300, 400], "forward": {"rev-vdW-DF2_zero_point_change_to_the_top_eV": -0.19, "rev-vdW-DF2_prefactor_over_the_top_at_300_°C_per_s": "4.3e+13", "log10_rate_constant_per_s": {"rev-vdW-DF2": [1.4, 3.7, 5.3], "r²SCAN+rVV10": [1.2, 3.5, 5.2], "optB88-vdW": [2.4, 4.5, 6.0], "RPBE": [2.5, 4.6, 6.1], "range": [1.3, 1.1, 0.9], "range_without_RPBE": [1.2, 1.0, 0.8]}}, "backward": {"rev-vdW-DF2_zero_point_change_to_the_top_eV": -0.03, "rev-vdW-DF2_prefactor_over_the_top_at_300_°C_per_s": "1.0e+14", "log10_rate_constant_per_s": {"rev-vdW-DF2": [-8.3, -4.3, -1.5], "r²SCAN+rVV10": [-8.7, -4.7, -1.8], "optB88-vdW": [-7.4, -3.6, -0.9], "RPBE": [-5.1, -1.7, 0.7], "range": [3.6, 3.0, 2.5], "range_without_RPBE": [1.3, 1.1, 0.9]}}, "from_the_gas": {"about": "Of an ideal gas that is trapped at every collision, and then either leaves or takes this step, on 15 sites a nm².", "collisions_per_site_and_s_at_10_Pa": [14000.0, 13000.0, 12000.0], "log10_chance_per_collision": {"rev-vdW-DF2": [-3.1, -2.8, -2.5], "r²SCAN+rVV10": [-2.0, -1.9, -1.7], "optB88-vdW": [-1.7, -1.7, -1.6], "RPBE": [-7.8, -6.6, -5.8], "range": [6.1, 4.9, 4.2], "range_without_RPBE": [1.4, 1.1, 0.9]}}}, "in_rev-vdW-DF2": {"apart": {"CH3OH*": "O to 1 Hf", "CH3*": "C to 2 Hf and 1 Si; H to 1 Hf (×2)", "OH*": "O to 1 Hf"}, "along_the_path": {"before": {"eV_against_the_top_on_the_structures_mesh": -1.3, "parting_C1–O5_Å": 1.45, "bonded": "O to 1 Hf"}, "top": {"eV_against_the_top_on_the_structures_mesh": 0.0, "parting_C1–O5_Å": 2.19, "bonded": "O to 1 Hf"}, "after": {"eV_against_the_top_on_the_structures_mesh": -2.05, "parting_C1–O5_Å": 2.97, "bonded": "C to 1 Hf and 1 Si; H to 1 Hf; O to 1 Hf"}}, "at_the_top": {"bonds_to_the_slab_Å": {"O5–Hf(s)": [2.02]}, "own_bonds_Å": {"C1–H2": 1.09, "C1–H3": 1.09, "C1–H4": 1.09, "O5–H6": 0.97}, "bader_charge_e": -0.41, "bader_charges_e": {"C1": -0.0, "H2": 0.06, "H3": 0.05, "H4": 0.05, "O5": -1.11, "H6": 0.56}, "work_function_eV": {"clean": 4.4, "with_it": 4.09}, "d_band_centre_of_the_bonded_atoms_when_clean_eV": 1.36, "moment_of_the_cell_μB": 0.66, "largest_move_of_a_slab_atom_Å": 0.29, "wavenumbers_cm-1": "341i 59 62 93 115 147 324 418 489 534 629 810 1359 1368 3019 3196 3197 3706", "structure_Å": "C1 0.00 0.00 3.13; H2 0.74 0.63 2.65; H3 -0.12 -1.03 2.79; H4 -0.38 0.29 4.10; O5 -1.59 0.81 1.86; H6 -2.37 0.52 2.36; Hf(s) -1.58 1.00 -0.15"}}, "notes": ["No barrier was sought between the gas and its adsorbed state."], "run_times": ["a search for a fragment's poses with the learned potential PET-MAD (54 atoms): 110 s on 16 vCPUs (Intel Xeon).", "a search for a step's saddles with the learned potential PET-MAD (54 atoms): 907 s on 16 vCPUs (AMD EPYC).", "rev-vdW-DF2 search for a saddle and its ends in our DFT code, with the learned potential PET-MAD choosing the steps, 3 runs (54 atoms): 324 to 1,540 s each on 16 vCPUs (AMD EPYC, Intel Xeon).", "rev-vdW-DF2 relaxation of a slab in our DFT code (48 atoms): 69 s on 16 vCPUs (Intel Xeon).", "rev-vdW-DF2 single point on a slab in our DFT code, with a search for lower electronic states, 4 runs (48 to 54 atoms): 25 to 316 s each on 16 vCPUs (AMD EPYC, Intel Xeon).", "r²SCAN+rVV10 single point on a slab in our DFT code, with a search for lower electronic states, 3 runs (48 to 54 atoms): 90 to 511 s each on 16 vCPUs (AMD EPYC, Intel Xeon).", "optB88-vdW single point on a slab in our DFT code, with a search for lower electronic states, 3 runs (48 to 54 atoms): 50 to 667 s each on 16 vCPUs (AMD EPYC, Intel Xeon).", "RPBE single point on a slab in our DFT code, with a search for lower electronic states, 3 runs (48 to 54 atoms): 24 to 190 s each on 16 vCPUs (AMD EPYC).", "searches for saddles and their ends with a learned potential, and not DFT (54 atoms): 39 s on one shared H100.", "rev-vdW-DF2 force constants of an adsorbate by finite differences in our DFT code, 2 runs (54 atoms): 672 to 1,502 s each on 16 vCPUs (AMD EPYC, Intel Xeon)."]}